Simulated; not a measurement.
{"formula": "Hf3PtCu2", "space_group": "P-3m1", "property": "plasma frequency and Fermi velocity", "method": {"name": "r²SCAN", "program": "The DFT code and BoltzTraP2 26.3.1", "known_error": "In our tests on 28 metals, its plasma frequencies missed the measured ones by 13% in the median and were mostly too high, most of all in the magnets Fe and FeSn, at 1.7 and 2.6 times the measured."}, "notes": ["BoltzTraP2 interpolated the bands from 1675 irreducible k-points. The sums over the Fermi surface are at 300 K, without spin–orbit coupling. The plasma frequency is Drude's, unscreened. All electrons are taken to have one mean free path λ, which isn't calculated. Correlations that make electrons heavier are left out."], "values": {"plasma_frequency_eV": 3.28, "rms_fermi_velocity_1e5_m_per_s": 2.95, "resistivity_times_mean_free_path_1e-16_ohm_m2": 14.6, "lowest_plasma_frequency_eV": 2.86, "highest_plasma_frequency_eV": 3.47, "resistivity_times_mean_free_path_along_best_axis_1e-16_ohm_m2": 13.3, "resistivity_times_mean_free_path_along_worst_axis_1e-16_ohm_m2": 17.9}, "structure": {"cell": {"a": 4.593, "c": 5.689}, "sites": [["Hf", "1a", 0, 0, 0], ["Hf", "2d", "1/3", "2/3", 0.3352], ["Pt", "1b", 0, 0, 0.5], ["Cu", "2d", "1/3", "2/3", 0.8664]], "relaxed_in": "r²SCAN", "starting_structure": "a calculated one from the Alexandria database"}, "ground_state": {"method": "r²SCAN", "program": "dft", "energy_above_hull_meV_per_atom": 87, "magnetic_order": "none"}, "notes_on_the_results": {"notes": ["The plasma frequency is 3.47 eV in the ab plane and 2.86 along c, with a root mean square of 3.28. On their own k-mesh, these sums have 0.82 states per eV and atom at the Fermi level.", "The resistivity times λ is 13.3 × 10⁻¹⁶ Ω m² in the ab plane and 17.9 along c, with a harmonic mean of 14.6."]}, "run_times": {"this_property": ["r²SCAN single point with band energies, 2 runs (6 atoms, 525 k-points): 16 s (bands at 94 k-points) and 19 s (bands at 231 k-points) on 4 vCPUs.", "r²SCAN single point with band energies, 6 runs (6 atoms, 525 k-points): from 9 s to 15 s (both of those: bands at 320 k-points) on 16 vCPUs (AMD EPYC), summing to 71 s.", "BoltzTraP2, band interpolation and Boltzmann transport, 4 runs (6 atoms, 5 bands): from 4 s (94 irreducible k-points) to 22 s (1,675 irreducible k-points) on 4 vCPUs (AMD EPYC), summing to 36 s.", "Together these used 24 vCPU-minutes."]}}